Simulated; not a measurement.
{"formula": "LaYZn2As2O2", "space_group": "P4mm", "property": "lattice thermal conductivity", "of": {"temperature_K": 600}, "method": {"name": "the phonons' Boltzmann equation with three-phonon, four-phonon and isotope scattering, and wave-like tunnelling between branches, on forces from r²SCAN", "program": "The DFT code, phono3py 4.13 and FourPhonon 1.3, with our own scripts for the force constants", "known_error": "In our test of r²SCAN near 300 K on 7 crystals with such strongly damped phonons, it was typically a factor of 1.4 from the measured value, and mostly too low."}, "notes": ["La and Y are ordered here on sites with like surroundings, over which a real sample may mix them at random. The conductivity is the ordered model's. Scattering by disorder is left out, so the disordered alloy's may be several times lower, above all where it mixes unlike masses.", "The conductivity is a mean over directions, for the perfect lattice as it is at 0 K, whether or not that survives to this temperature.", "The force constants were fitted to the forces in 140 randomly displaced supercells, with Born charges found by perturbation theory with r²SCAN.", "The strongest bonds set the cubic forces' share, which says little of a loosely held atom.", "The carriers' medians are weighted by the heat that each mode carries, and that of the free path needn't be the product of the other two. These medians follow whichever modes still carry the heat, so more scattering can raise them.", "The carriers' speed along a direction is only its part that way, and the figures that name no direction are of the mean.", "Branches are counted from the lowest at each wavevector.", "The phonons' mesh has 1,183 wavevectors, and a listed mode's share of the heat is that of all its equivalent wavevectors together. The modes nearest Γ also stand for the longer waves that the mesh misses, so their shares, and those of the lowest frequencies, depend on the mesh.", "Tunnelling between branches is in the conductivity, and is left out of the shares of the heat and of the medians.", "An element's sites are numbered in the order in which the structure lists them.", "Wavevectors q are in the reciprocal axes of the conventional cell.", "The remaining notes are on the crystal's structure and ground state.", "The gap in r²SCAN is typically 20 to 30% too narrow, by our tests."], "caution": "Some of these results are doubtful; see the notes after them.", "values": {"conductivity_W_per_m_K": 2.4, "conductivity_by_axis_W_per_m_K": {"a": 3.1, "b": 3.1, "c": 1.1}, "isotopically_pure_conductivity_W_per_m_K": 2.4, "conductivity_in_100_nm_grains_W_per_m_K": 2.0, "conductivity_by_axis_within_one_100_nm_grain_W_per_m_K": {"a": 2.7, "b": 2.7, "c": 0.77}, "frequency_below_which_heat_is_carried_in_100_nm_grains_cm-1": {"50%": 73, "90%": 393}, "percent_of_heat_by_the_lowest_three_branches_in_100_nm_grains": 50, "lattice_thermal_diffusivity_mm2_per_s": 1.1, "isochoric_heat_capacity_MJ_per_m3_K": 2.22, "heat_carriers": {"median_free_path_nm": 6.6, "median_speed_km_per_s": 2.4, "median_lifetime_ps": 3.4, "percent_of_heat_capacity_that_carries_half_the_heat": 2.9}, "heat_carriers_along_the_best_direction": {"median_speed_km_per_s": 1.9, "median_lifetime_ps": 2.8, "percent_of_heat_capacity_that_carries_half_the_heat": 2.6}, "heat_carriers_along_the_worst_direction": {"median_speed_km_per_s": 2.0, "median_lifetime_ps": 13, "percent_of_heat_capacity_that_carries_half_the_heat": 0.09}, "frequency_below_which_heat_is_carried_cm-1": {"50%": 63, "90%": 380}, "percent_of_heat_by_frequency_cm-1": {"0 to 50": 41, "50 to 100": 30, "100 to 150": 7, "150 to 200": 2, "200 to 250": 1, "250 to 300": 0, "300 to 350": 4, "350 to 400": 7, "400 to 450": 3, "over 450": 4}, "percent_of_heat_by_branch": {"1": 14, "2": 22, "3": 22, "4": 6, "5": 6, "6": 3, "7 to 24": 28}, "modes_that_carry_the_most_heat": [{"branch": 3, "at": "q = (1/13, 0, 0)", "equivalent_wavevectors": 4, "frequency_cm-1": 34, "speed_km_per_s": 5.1, "lifetime_ps": 23, "percent_of_heat": 5.2}, {"branch": 2, "at": "q = (1/13, 0, 1/7)", "equivalent_wavevectors": 8, "frequency_cm-1": 21, "speed_km_per_s": 2.8, "lifetime_ps": 31, "percent_of_heat": 3.3}, {"branch": 3, "at": "q = (0, 0, 1/7)", "equivalent_wavevectors": 2, "frequency_cm-1": 23, "speed_km_per_s": 4.2, "lifetime_ps": 50, "percent_of_heat": 2.9}, {"branch": 3, "at": "q = (1/13, 0, 1/7)", "equivalent_wavevectors": 8, "frequency_cm-1": 37, "speed_km_per_s": 4.5, "lifetime_ps": 7.5, "percent_of_heat": 2.2}, {"branch": 2, "at": "q = (1/13, 1/13, 0)", "equivalent_wavevectors": 4, "frequency_cm-1": 30, "speed_km_per_s": 3.1, "lifetime_ps": 28, "percent_of_heat": 2.0}, {"branch": 2, "at": "q = (1/13, 0, 0)", "equivalent_wavevectors": 4, "frequency_cm-1": 16, "speed_km_per_s": 2.4, "lifetime_ps": 38, "percent_of_heat": 1.9}, {"branch": 2, "at": "q = (1/13, 1/13, 1/7)", "equivalent_wavevectors": 8, "frequency_cm-1": 30, "speed_km_per_s": 3.0, "lifetime_ps": 14, "percent_of_heat": 1.6}, {"branch": 1, "at": "q = (1/13, 0, 1/7)", "equivalent_wavevectors": 8, "frequency_cm-1": 18, "speed_km_per_s": 2.3, "lifetime_ps": 17, "percent_of_heat": 1.3}], "heat_capacity_weighted_anharmonic_linewidth_percent_of_frequency": 4.9, "cubic_forces_at_classical_thermal_displacements_percent_of_harmonic": 25, "four_phonon_percent_of_heat_carrying_phonons_scattering": 14, "tunnelling_percent_of_conductivity": 10}, "structure": {"cell": {"a": 4.014, "c": 9.005}, "sites": [["La", "1a", 0, 0, 0], ["Y", "1b", 0.5, 0.5, 0.2555], ["Zn", "2c", 0.5, 0, 0.6294], ["As", "1a", 0, 0, 0.456], ["As", "1b", 0.5, 0.5, 0.8042], ["O", "2c", 0.5, 0, 0.1415]], "relaxed_in": "r²SCAN", "starting_structure": "a calculated one from the Open Quantum Materials Database"}, "ground_state": {"method": "r²SCAN", "program": "dft", "energy_above_hull_meV_per_atom": 10, "magnetic_order": "none"}, "notes_on_the_results": {"notes": ["The conductivity would be 16% higher without four-phonon scattering, and 4% lower in the relaxation-time approximation.", "Our own correction for the longest sound waves, which phono3py's mesh samples poorly, gives 9% of the conductivity.", "The grains' walls are taken to scatter every phonon. The conductivity in grains includes 0.23 W/(m K) of tunnelling, which was calculated again with the walls' scattering added to the modes' widths. The values by axis within one grain include tunnelling.", "Tunnelling isn't calculated again for the mean values without four-phonon scattering and with one isotope of each element, but is held at 0.23 W/(m K).", "By the fitted force constants, the lowest optical mode at Γ is 55 cm⁻¹, moving the atoms mostly perpendicular to c, with 32% of its kinetic energy on Zn, 24% on La, 22% on Y and 18% on As (14% on As1); and the lowest mode of the waves that double the cell, at Z, is 20 cm⁻¹, moving the atoms mostly perpendicular to c, with 34% of its kinetic energy on La, 26% on Y, 17% on Zn and 17% on As (13% on As2). Under 40 cm⁻¹ the fit can be off by tens of cm⁻¹, and can hide a weak instability. A mode can be low because its atoms are heavy, so these shares needn't show which atom is held most loosely.", "At 600 K its phonons are strongly damped. Heat then also shifts their frequencies, which is left out, and can change the value by a third or more.", "A separate calculation of its harmonic spectrum, by frozen waves, found no imaginary mode at its own wavevectors."]}, "run_times": {"this_property": ["Drawing of randomly displaced supercells: 1 s on 4 vCPUs (AMD EPYC).", "r²SCAN single point, 130 runs: from 16 s (24 atoms, 12 k-points) to 34 s (40 atoms, 2×2×2 k-mesh) on 4 vCPUs (AMD EPYC), summing to 54 min.", "r²SCAN single point, 14 runs: from 10 s (40 atoms, 12 k-points) to 23 s (40 atoms, 3×3×3 k-mesh) on 16 vCPUs (AMD EPYC), summing to 3.3 min.", "r²SCAN DFPT permittivity and Born charges with their ground state (8 atoms, 144 k-points, 486-point k-mesh for the density and further k-points of its own for the field's response): 63 s on 16 vCPUs (AMD EPYC).", "phono3py and FourPhonon, phonon Boltzmann transport with three-phonon scattering and randomly sampled four-phonon processes, after a fit of force constants to given forces (8 atoms, 1,183 three-phonon q-points): 2.6 min on 16 vCPUs (AMD EPYC).", "Together these used 5.5 vCPU-hours."]}}